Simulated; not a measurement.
{"formula": "ScRuPdAl", "space_group": "Pmmm", "property": "orbital make-up of the electronic states", "method": {"name": "r²SCAN, with Löwdin's projections of the states", "program": "our DFT code", "known_error": "In our tests on 61 crystals, our DFT code and VASP agreed within 0.05 eV on a centre and 1 point on a share nine times in ten, but another choice of orbitals often changes a share by 10 to 60% of itself, and typically moves a centre by 0.1 eV, or by 0.3 for an early metal's d and 0.7 for a metal's p."}, "notes": ["Our DFT code projects the states on free atoms' orbitals, made orthogonal by Löwdin's method, and our own script averages over energy, so counts and shares are approximate.", "A shell's centre is the mean energy of the middle 80% of its filled states, over all its element's atoms, and its marks are the means around their 10% and 90% points. Its count includes its share of the bonds, so a formally empty shell has one too.", "Energies are from the Fermi level, and states are counted down to −12 eV, or −17 for Sc 3d and Al 3p. A shell may have gaps between its marks, so its centre is a mean and needn't be a level. Weight in a distant band can pull a mark far out, and the centre too.", "Densities of states are of both spins, and are converged to about 5%, except beside narrow peaks and in dips. Those at the Fermi level are averaged over about 0.1 eV, so beside a steep edge they take in its tail.", "The rest of the states lies in shells that aren't named, such as most elements' outer s, or in no orbital, as between the atoms. Most metals' empty p shells aren't projected on, so their neighbours' counts and shares take in part of that weight.", "The d shell of Sc is wide enough to take in part of the neighbours' states, so its weight in the filled states and at the Fermi level can be too high."], "values": {"filled_shells": {"Sc 3d": {"electrons_per_atom": 1.8, "centre_eV": -2.88, "lower_mark_eV": -5.3, "upper_mark_eV": -0.8}, "Ru 4d": {"electrons_per_atom": 7.6, "centre_eV": -2.27, "lower_mark_eV": -4.3, "upper_mark_eV": -1.2}, "Pd 4d": {"electrons_per_atom": 9.3, "centre_eV": -4.19, "lower_mark_eV": -5.3, "upper_mark_eV": -2.4}, "Al 3p": {"electrons_per_atom": 2.2, "centre_eV": -3.44, "lower_mark_eV": -6.0, "upper_mark_eV": -1.0}}, "states_at_the_fermi_level_per_eV_per_atom": 0.18, "mean_states_per_eV_per_atom_in_ranges_from_the_fermi_level": {"−1.5 to 0 eV": 0.49, "−0.3 to 0 eV": 0.19, "0 to 0.3 eV": 0.21, "0 to 1.5 eV": 0.44}, "shares_at_the_fermi_level_percent": {"Sc 3d": 34, "Ru 4d": 20, "Al 3p": 19, "Pd 4d": 8, "the rest": 20}, "states_at_the_fermi_level_per_eV_per_atom_of_its_element": {"Sc 3d": 0.24, "Ru 4d": 0.14, "Pd 4d": 0.056, "Al 3p": 0.13}}, "structure": {"cell": {"a": 3.227, "b": 4.298, "c": 4.364}, "sites": [["Sc", "1a", 0, 0, 0], ["Ru", "1f", 0.5, 0.5, 0], ["Pd", "1d", 0.5, 0, 0.5], ["Al", "1g", 0, 0.5, 0.5]], "relaxed_in": "r²SCAN", "starting_structure": "a calculated one from the Alexandria database"}, "ground_state": {"method": "r²SCAN", "program": "our DFT code", "energy_above_hull_meV_per_atom": 35, "magnetic_order": "none"}, "notes_on_the_results": {"notes": ["Within 1.5 eV of the Fermi level the density of states, per eV and atom and averaged over about 0.1 eV, is highest (1.29) at the lower end of that range. Within 1.5 eV of the Fermi level it is lowest (0.17) at +0.05 eV.", "The remaining notes are on the crystal's structure and ground state.", "The crystal lies 35 meV per atom above another structure of this formula, one from our own calculations in space group P4/nmm."]}, "run_times": {"this_property": ["Our DFT code, r²SCAN single point with density of states (4 atoms, 704 k-points, 4,500-point k-mesh for the density of states): 24 s on 4 vCPUs (AMD EPYC)."]}}